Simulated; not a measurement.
{"formula": "LiAlSi2O6", "space_group": "C2/c", "property": "point defect", "of": {"defect": "F on O's site", "site": ["O", "8f", 0.1348, 0.2673, 0.6997]}, "method": {"name": "HSE06 supercell at one k-point, with the atoms held where r²SCAN left them after a search in PBEsol, and corrected for its size", "program": "VASP 6.6.1, with our DFT code for the band gap and the permittivities, and pydefect 0.10.1 for the correction"}, "notes": ["Only the nearest neighbours are listed, so longer bonds may be left out.", "The remaining notes are on the crystal's structure and ground state.", "The gap in r²SCAN is typically 20 to 30% too narrow, by our tests."], "caution": "Some of these results are doubtful; see the notes after them.", "structure": {"cell": {"a": 9.495, "b": 8.388, "c": 5.221, "beta": 110.42}, "sites": [["Li", "4e", 0, 0.2284, 0.25], ["Al", "4e", 0, 0.5929, 0.25], ["Si", "8f", 0.2061, 0.0937, 0.7416], ["O", "8f", 0.1095, 0.4171, 0.1416], ["O", "8f", 0.1348, 0.2673, 0.6997], ["O", "8f", 0.1441, 0.0158, 0.4367]], "relaxed_in": "r²SCAN", "starting_structure": "a measured one from the Crystallography Open Database"}, "values": {"host_band_gap_eV": 7.54, "stable_charges": [1, -1], "transition_levels": [{"charges": "+1/-1", "above_valence_band_eV": 5.93, "below_conduction_band_eV": 1.61}]}, "ground_state": {"method": "r²SCAN", "program": "our DFT code", "energy_above_hull_meV_per_atom": 7, "magnetic_order": "none"}, "notes_on_the_results": {"notes": ["Charges from +1 to −1 were calculated, in a supercell of 80 atoms whose images lie 9.5 Å apart. There, at one mean-value k-point, away from Γ, VASP relaxed 14 defect structures with PBEsol, and then, with r²SCAN, the best at each charge that the defect held. A relaxation stops, often at its first step in the second functional, once it is predicted to gain under 4 meV more in the first or 8 meV in the second, and that gain is counted. One that runs out of steps may have up to 50 meV left. The size correction (after Kumagai and Oba) uses a static permittivity of 7.0 to 13.4 by axis. Of three sites it is on the one that is lowest at a charge of +1, by 0.37 and 0.57 eV in PBEsol. Its other charges were started only there, and on another site its levels may differ.", "VASP then ran HSE06 on three of the defect's structures and on the perfect cell, with the atoms held. Those are the states that were stable in r²SCAN or might become so, and the hybrid hasn't tested any other charge. The valence-band top is the perfect cell's highest level, moved by r²SCAN's step from its k-point to the true top, and the gap of 7.5 eV is HSE06's by our DFT code.", "As the Fermi level rises through the gap, the defect's charge goes from +1 to −1. (+1/−1) lies 5.93 eV above the valence-band top and 1.61 eV below the conduction-band bottom. It takes more than one electron at once (negative U), and there the charge 0 lies 0.59 eV higher.", "Counting from the valence-band top, the study from r²SCAN's energies, in the same gap, has (+1/−1) at 5.95 eV.", "At a charge of +1, it has 1 Si at 1.66 Å and 1 Al at 2.07 Å, where O had 1 Si at 1.59 Å and 1 Al at 1.82 Å. At a charge of −1, it has 2 Si at 2.00 Å, 1 Li at 2.05 Å and 2 O at 2.30 Å, where O had 1 Si at 1.59 Å and 1 Al at 1.82 Å (of which 1 Al is now 2.93 Å away), and lies 1.6 Å off the site.", "HSE06 often makes so wide a gap too narrow, by a few tenths of an eV or, in the widest, by over 2 eV, so levels may lie further from one edge or both than is given, and one just inside the true gap may be missed."], "on_the_method": {"known_error": "Twenty donors' levels were 0.13 eV from measured ones on average, but the eight deeper than 0.1 eV were 0.3 off and the worst 1.2."}}, "run_times": {"this_property": ["Our DFT code, r²SCAN single point (20 atoms, 48 k-points): 7 s on 4 vCPUs (AMD EPYC).", "Our DFT code, HSE06 single point with band energies (20 atoms, 30 k-points, bands at 1 k-point): 32 s on 16 vCPUs (AMD EPYC).", "Our DFT code, r²SCAN single point with band energies (20 atoms, 96 k-points, bands at 4 k-points): 13 s on 4 vCPUs (AMD EPYC).", "Our DFT code, r²SCAN DFPT Γ-point phonons, permittivity and Born charges with their ground state (20 atoms, 48 k-points, further k-points of its own for the field's response): 26 s on 16 vCPUs (AMD EPYC).", "pydefect, finite-size charge corrections, 15 runs: 2 to 3 s each on 4 vCPUs, summing to 35 s.", "Its runs, timed or not, include those on the perfect crystal, and the semilocal search for the defect's structures."]}}